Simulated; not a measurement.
{"formula": "La6Co13In", "space_group": "I4/mcm", "property": "magnetic moments under pressure", "method": {"name": "r²SCAN, from cells of slightly less and more volume with the shape and atoms relaxed, at 0 K", "program": "dft", "known_error": "In our tests of r²SCAN on three strongly magnetic metals, the net moment's fall with pressure was within 12% of the measured one in two of them, but three times too small in YFe₂, and in 29 crystals whose d ln m/d ln V was 1 or more, another meta-GGA found no magnetic order in half, and typically differed by a factor of two in the rest."}, "notes": ["The remaining notes are on the crystal's structure and ground state.", "r²SCAN puts the magnetic metals Cr, Fe and Co too low in energy beside many of their compounds, so one that has been made can seem unstable, most of all where that element is among its competing phases.", "r²SCAN can give a metal moments that are too large, or that the real one lacks, and can choose the wrong order."], "structure": {"cell": {"a": 7.926, "c": 24.292}, "sites": [["La", "8f", 0, 0, 0.1035], ["La", "16l", 0.1583, 0.6583, 0.1824], ["Co", "4d", 0, 0.5, 0], ["Co", "16k", 0.0641, 0.209, 0], ["Co", "16l", 0.112, 0.612, 0.4147], ["Co", "16l", 0.1793, 0.6793, 0.0544], ["In", "4a", 0, 0, 0.25]], "relaxed_in": "r²SCAN", "starting_structure": "a calculated one from the Materials Project"}, "values": {"log_moment_slope_with_log_volume": 0.45, "hydrostatic_bulk_modulus_GPa": 72.4}, "ground_state": {"method": "r²SCAN", "program": "dft", "energy_above_hull_meV_per_atom": 18, "magnetic_order": "ferromagnetic"}, "notes_on_the_results": {"notes": ["With 2% less and more volume (steps of 0.02 in ln V), and the shape and atoms relaxed, in the same magnetic order, the pressure changes by +1.52 and −1.38 GPa, which is a bulk modulus of 72.4 GPa. Each 1% of volume changes a by 0.23% and c by 0.53%.", "The integral of the spin density's size, which is 1.48 μB per atom, changes by −0.94% when squeezed and by +0.87% when stretched, so d ln m/d ln V is 0.45. The net moment changes by −0.096 and +0.080 μB per formula unit."]}, "run_times": {"this_property": ["r²SCAN relaxation in a fixed cell, 7 runs (40 atoms, 147 k-points, spin-polarised): from 1.8 min to 7.6 min (both of those: 3 steps) on 16 vCPUs, summing to 34 min."]}}